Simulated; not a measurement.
{"formula": "RhSb3", "space_group": "Im-3", "property": "relaxed structure and ground state", "method": {"name": "r²SCAN+D4", "program": "dft", "in_general": "The crystal is relaxed with density functional theory in a plane-wave PAW code, using r²SCAN+D4, with spin. That is r²SCAN, a meta-GGA functional, with the D4 correction for dispersion forces. DFT starts from a learned potential's guess (PET-MAD or PET-OMat) where that lies near the starting structure, and from the starting structure too where the guess goes far. A few collinear magnetic orders are tried wherever a moment survives, and the relaxation keeps the starting symmetry unless such an order lowers it. All this is at 0 K, for perfectly ordered crystals, without zero-point energy, spin–orbit coupling or a Hubbard U. D4 adds an attraction between pairs of atoms, whose strength goes by their elements, their numbers of neighbours and their estimated charges, and a term for triples. For many elements the pairs' strength can change abruptly with the number of neighbours, which put steps of up to 40 meV per atom in the energies of their measured crystals as we scaled the cells. Such steps turned up with Be, Na, Mg, K, Ca, Cr, Mn, Fe, Co, Ni, Rb, Sr, Tc, Ru, Pd, In, Sn, Cs, Ba, Eu, Re, Os, Tl and Pb, though seldom with some of them. Smaller ones, of up to about 7 meV per atom, also turned up with some of the other elements, most often Mo and W."}, "structure": {"cell": {"a": 9.276}, "sites": [["Rh", "8c", 0.25, 0.25, 0.25], ["Sb", "24g", 0, 0.1542, 0.3397]], "relaxed_in": "r²SCAN+D4", "starting_structure": "a measured one from the Crystallography Open Database", "before_relaxation": {"space_group": "Im-3", "cell": {"a": 9.232}, "sites": [["Rh", "8c", 0.25, 0.25, 0.25], ["Sb", "24g", 0, 0.1517, 0.342]]}}, "values": {"volume_Å3_per_atom": 24.94, "density_g_per_cm3": 7.79, "formation_energy_eV_per_atom": -0.438, "band_gap_eV": 0.0, "magnetic_order": "none"}, "measured": ["Measured at an unlisted temperature: a = 9.232 Å (Acta Chemica Scandinavica A 28, 99, 1974; COD 9015265). The relaxed volume is 1.4% larger. In the measured cell, the relaxed fractional coordinates put every atom within 0.04 Å of its measured place."], "notes_on_the_results": {"notes": ["Relaxed RhSb₃: space group Im-3, 16 atoms in the primitive cell, 24.94 Å³ per atom, 7.79 g/cm³", "Neighbours: Rh has 6 Sb at 2.62 Å [octahedron, angles 85 to 95°]. Sb has 2 Rh at 2.62 Å and 2 Sb at 2.86 and 2.97 Å.", "Formation energy: −0.438 eV per atom, from fcc Rh (space group Fm-3m) and rhombohedral Sb (space group R-3m).", "Magnetism: no moments survive from a start with parallel spins.", "Band gap (r²SCAN+D4): none, or under 0.05 eV, as the valence and conduction bands touch or nearly do. The density of states at the Fermi level, averaged over about 0.1 eV, is under 0.02 per eV per atom."]}, "run_times": {"this_calculation": ["r²SCAN+D4 single point, 4 runs (16 atoms): from 8 s (5×5×5 k-mesh, light settings) to 43 s (3×3×3 k-mesh, spin-polarised) on 4 vCPUs, summing to 1.8 min.", "r²SCAN+D4 relaxation (16 atoms, 5×5×5 k-mesh, 5 steps): 32 s on 16 vCPUs (Intel Xeon).", "r²SCAN+D4 single point with band energies, 2 runs (16 atoms, 5×5×5 k-mesh): 14 s (bands at 35 k-points) and 29 s (bands at 133 k-points) on 16 vCPUs (Intel Xeon).", "r²SCAN+D4 single point with band energies (16 atoms, 5×5×5 k-mesh, bands at 2 k-points): 28 s on 4 vCPUs (Intel Xeon).", "Together these used 29 vCPU-minutes."]}}